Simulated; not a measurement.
{"film": "amorphous In–Ga–Zn oxide (In:Ga:Zn = 3:1:1)", "defect": "one H in an oxygen vacancy", "method": "Plane-wave PAW DFT in VASP 6.6.1, with the potentials In_d, Ga_d_GW, Zn, O and H, at 450 eV, in a periodic amorphous cell of about 72 metal atoms, made self-consistent at the one k-point (¼, ¼, ¼). Each run begins with a rough one in PBEsol, which in a charged cell gives a BRMIX warning, as it starts from neutral atoms. Every run is a single point at a structure that r²SCAN relaxed in our DFT code, in a cell that a learned potential had quenched. A defect's structure is a minimum from a search about one site. It needn't be the lowest there, nor its charge the stable one. The cell has one defect for about 100 O, and a uniform background cancels any charge. Its O are matched to the perfect film's by the least movement, which also names any vacant site, and a distance from the defect is from the nearest of that site and its H. r²SCAN and LAK are meta-GGAs, and HSE06 is a screened hybrid. A quadrupole coupling, as NMR sees it, is C_Q = eQV_zz/h, where V_zz is the largest principal value in size of the electric field gradient at the nucleus, with the atoms at rest and no spin. η is that tensor's asymmetry, from 0 to 1, and near 1 the sign of C_Q means little. Q is 2.85783 for ²H, −25.58 for ¹⁷O, 772 for ¹¹⁵In, 107 for ⁷¹Ga and 122 for ⁶⁷Zn, in mb (Pyykkö, Mol. Phys. 116, 1328, 2018), the last good to 8%. The cores are frozen, so their polarisation is left out. The atoms described are any H, any hydroxyl's O, the nearest metal to any H on metal and, where electrons are trapped, the nearby metal or pair of metals whose spheres gain most s electrons in r²SCAN. Beside an H, those must also match the metals that hold the electrons in our DFT code. If that leaves no O or no metal, the most changed one is added, which is that within 4 Å whose 1s level the defect moves most, up or down. In, Ga and Zn count as bonded to O within 2.65, 2.35 and 2.5 Å, and to H within 2.45, 2.2 and 2.25, and H to O within 1.3.", "film's_making": "The film is modelled by 8 cubic, periodic and stoichiometric cells of 168 atoms, with no surface and no hydrogen of their own. A learned potential cooled each from a melt, at 10 K/ps from 1,900 to 700 K, at no pressure. r²SCAN relaxed the cells to zero pressure, though a cube keeps a shear stress of about 1 GPa, and aged them: it put a vacancy (neutral, and +2) or a proton at each O, or a hydride beside each metal atom, relaxed, undid that and relaxed again, and kept any form that was over 0.04 eV lower with no O–O or metal–metal bond. A wider search can still find lower ones. A sputtered or ALD film isn't made so, and its structure may differ.", "known_errors": "Against PySCF's r²SCAN with all electrons in 11 small molecules, the gradients at In, Ga and Zn were on average 10 to 12% too small with the usual potentials, and 2 to 4% with semicore ones, which free the next s and p shells. With either they were about 4% too small at O, and 3% too large at H. In four cells of amorphous InGaZnO₄, semicore potentials raised In's by 10%, Ga's by 9% and Zn's by 4%. No value here is corrected for that. In five defects' cells with the usual potentials, a cutoff of 600 eV or four k-points moved an element's in r²SCAN by under 1% on average. No larger cell was tried, and no second code has repeated a film.", "lab_check": "Against seven measured couplings of Zn, Ga and O in crystalline oxides and hydroxides, r²SCAN's median miss was 20%, which misses our bar of 15%, LAK's 20% and HSE06's 18%. r²SCAN's were 20 to 26% too small at three Ga, 43% at the one Zn, and up to 17% too large at three O. With semicore potentials, which we tried afterwards, its median miss was 18%. We found none at In or H, or in a film.", "series": "Quadrupole couplings: single H atoms in oxygen vacancies in amorphous In–Ga–Zn oxide (In:Ga:Zn = 3:1:1)", "cell": {"name": "cell 7, site 113, from a later search", "atoms_with_no_defect": "In42 Ga14 Zn14 O98", "side_Å": 12.91, "film's_density_g/cm³": 6.27}, "charge": "−1", "hydrogen_is": "H on metal", "metals_about_the_vacant_site_in_the_perfect_film": "In2Ga", "atoms_within_4_Å_of_the_defect_or_described_below,_by_their_numbers_in_this_cell,_xyz_in_Å": "the vacant site: 2.68 0.18 -0.14; H 167: 0.00 0.00 0.00; In 36: 1.62 1.23 -0.04; Zn 61: 0.05 -1.19 1.09; Ga 48: 3.49 0.19 -1.69; Zn 62: -1.39 1.27 1.52; O 109: 0.01 2.34 0.67; O 87: 2.34 1.15 2.11; O 121: 0.80 -2.04 -1.21; O 79: -0.18 0.05 2.74; O 135: 3.88 -2.34 -0.60; O 117: 5.31 0.13 -1.21; In 2: 3.16 -0.94 2.54; O 101: -2.84 0.20 0.74; O 141: -1.44 -2.46 0.80; O 132: 1.71 -2.09 1.55; O 160: 3.37 1.85 -2.62; O 100: 4.96 0.51 1.98; O 155: 2.94 3.28 0.22; O 102: -2.09 -1.65 -1.65; Ga 54: -0.86 -2.95 -0.98; O 75: 3.15 -1.22 -3.01; In 14: -2.99 0.29 -1.27; In 6: 4.10 2.43 1.85; O 154: -2.06 1.93 -2.09; Ga 52: 1.29 -1.65 -2.93; In 1: -0.95 3.45 -0.81; In 38: 2.14 -3.45 -0.17; O 120: 0.47 -0.22 -3.70; In 3: 5.58 -2.26 0.53; Ga 49: 1.13 1.15 3.54; O 107: 0.36 3.06 -2.43; In 9: 4.27 3.49 -1.62; In 28: -0.67 1.55 -3.61", "about_this_form": ["Its H is bonded as at charge +1, and metals nearby trap the two further electrons. Except in Ga-rich films with no In, such forms nearly always lie over their site's form at +1 in HSE06, even with the Fermi level at the conduction edge.", "The film doesn't go back once this defect is undone, so its changes include a lasting rearrangement."], "nuclei": [{"nucleus": "²H of atom 167", "is": "an H on metal", "neighbours_(and_how_many_O_each_metal_has)": "Zn at 1.61 Å (3 O), In at 2.03 Å (3 O); nearest O at 2.44 and 2.50 Å", "C_Q_MHz": {"r²SCAN": 0.054, "LAK": 0.056, "HSE06": 0.056}, "η": {"r²SCAN": 0.36, "LAK": 0.36, "HSE06": 0.38}}, {"nucleus": "¹⁷O of atom 87", "is": "the most changed O within 4 Å", "neighbours_(and_how_many_O_each_metal_has)": "Ga at 1.87 Å (4 O), In at 2.19 Å (5 O), In at 2.26 Å (3 O), In at 2.29 Å (6 O)", "from_the_defect_Å": 2.47, "in_the_perfect_film": "Ga at 1.85 Å (5 O), In at 2.09 Å (5 O), In at 2.21 Å (6 O)", "moved_from_there_Å": 0.34, "in_the_perfect_film_in_r²SCAN": {"C_Q_MHz": 4.23, "η": 0.67}, "C_Q_MHz": {"r²SCAN": 2.6, "LAK": 2.54, "HSE06": 2.62}, "η": {"r²SCAN": 0.37, "LAK": 0.33, "HSE06": 0.39}}, {"nucleus": "⁶⁷Zn of atom 61", "is": "the nearest metal to an H on metal", "neighbours": "O at 1.94, 1.98 and 2.08 Å; H at 1.61 Å; nearest metal Ga at 2.87 Å", "from_the_defect_Å": 1.61, "in_the_perfect_film": "O at 1.90, 1.92, 1.97 and 2.29 Å; nearest metal In at 2.87 Å", "moved_from_there_Å": 0.84, "in_the_perfect_film_in_r²SCAN": {"C_Q_MHz": 37.8, "η": 0.25}, "C_Q_MHz": {"r²SCAN": -16.8, "LAK": -17.0, "HSE06": -17.4}, "η": {"r²SCAN": 0.89, "LAK": 0.91, "HSE06": 0.92}}, {"nucleus": "¹¹⁵In of atom 36", "is": "a metal with a share of the trapped electrons", "neighbours": "O at 2.08, 2.26 and 2.45 Å; H at 2.03 Å; nearest metal Ga at 2.71 Å", "from_the_defect_Å": 1.5, "in_the_perfect_film": "O at 2.03, 2.07, 2.15, 2.31 and 2.35 Å; nearest metal Ga at 3.04 Å", "moved_from_there_Å": 0.83, "s_electrons_gained_in_r²SCAN": 0.17, "in_the_perfect_film_in_r²SCAN": {"C_Q_MHz": 274, "η": 0.88}, "C_Q_MHz": {"r²SCAN": -505, "LAK": -514, "HSE06": -539}, "η": {"r²SCAN": 0.44, "LAK": 0.42, "HSE06": 0.42}}, {"nucleus": "⁷¹Ga of atom 48", "is": "a metal with a share of the trapped electrons", "neighbours": "O at 1.88, 1.90 and 1.96 Å; nearest metal In at 2.71 Å", "from_the_defect_Å": 1.75, "in_the_perfect_film": "O at 1.83, 1.83, 1.90 and 1.99 Å; nearest metal In at 3.04 Å", "moved_from_there_Å": 0.33, "s_electrons_gained_in_r²SCAN": 0.07, "in_the_perfect_film_in_r²SCAN": {"C_Q_MHz": 20.5, "η": 0.34}, "C_Q_MHz": {"r²SCAN": -10.1, "LAK": -11.1, "HSE06": -10.3}, "η": {"r²SCAN": 0.23, "LAK": 0.23, "HSE06": 0.22}}], "other_atoms_within_4_Å": {"columns": "the atom (and its neighbours), its distance from the defect in Å, C_Q in MHz in the perfect film in r²SCAN, the same here in r²SCAN, LAK and HSE06, and η here in r²SCAN", "rows": ["Zn 62 (4 O) 2.42 13.4 17.8 18.2 18.5 0.96", "O 109 (In2Zn) 2.44 4.69 3.92 3.61 4.12 0.64", "O 121 (InGa2) 2.50 3.94 4.49 4.31 4.61 0.47", "O 79 (InGaZn2) 2.75 -1.81 3.14 2.98 3.30 0.69", "O 135 (In3) 2.83 3.04 3.44 3.26 3.67 0.46", "O 117 (In2Ga) 2.84 5.71 5.95 5.62 6.17 0.28", "In 2 (6 O) 2.94 189 178 177 190 0.54", "O 101 (InZn2) 2.95 5.49 5.52 5.16 5.70 0.41", "O 141 (InGaZn2, was InGaZn) 2.96 4.17 4.59 4.38 4.75 0.66", "O 132 (In3Zn) 2.99 3.15 -3.56 -3.43 -3.70 0.73", "O 160 (InGaZn, was In2GaZn) 3.07 3.18 5.82 5.46 6.07 0.16", "O 100 (In3Zn) 3.13 2.15 2.43 2.19 2.65 0.42", "O 155 (In4) 3.13 -1.79 3.04 2.94 3.18 0.35", "O 102 (InGa2) 3.14 4.81 4.76 4.38 5.04 0.27", "Ga 54 (5 O) 3.22 -15.0 -15.8 -15.9 -16.3 0.26", "O 75 (InGa2, was In2Ga2) 3.22 4.79 4.84 4.61 5.00 0.25", "In 14 (5 O) 3.26 -230 -213 -211 -228 0.77", "In 6 (5 O) 3.32 152 156 153 165 0.59", "O 154 (In3, was In4) 3.51 3.98 3.81 3.53 4.03 0.42", "Ga 52 (4 O) 3.60 -16.0 -16.0 -15.9 -16.5 0.38", "In 1 (6 O) 3.67 286 240 239 254 0.69", "In 38 (6 O) 3.67 -157 156 155 164 0.43", "O 120 (InGaZn) 3.74 5.17 5.24 4.89 5.48 0.87", "In 3 (5 O) 3.85 292 319 317 333 0.48", "Ga 49 (4 O, was 5 O) 3.89 -28.7 -27.6 -27.7 -28.8 0.45", "O 107 (In3, was In4) 3.92 3.11 3.64 3.44 3.77 0.27", "In 9 (6 O) 3.95 124 148 147 155 0.28", "In 28 (5 O) 3.98 -252 -239 -236 -253 0.82"]}, "run_times": ["r²SCAN ground state, with core levels and field gradients, in VASP, 2 runs (168 atoms): 463 to 625 s each on 16 vCPUs (AMD EPYC, Intel Xeon).", "LAK ground state, with core levels and field gradients, in VASP (168 atoms): 585 s on 16 vCPUs (Intel Xeon).", "HSE06 ground state, with core levels and field gradients, in VASP (168 atoms): 3,784 s on 16 vCPUs (AMD EPYC)."]}